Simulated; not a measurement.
{"formula": "Ge2TeS", "space_group": "P2_1/m", "property": "band gap under pressure", "method": {"name": "r²SCAN, from cells of slightly less and more volume with the shape and atoms relaxed, at 0 K", "program": "dft", "known_error": "In our tests of r²SCAN on nine mostly stiff crystals without moments, the gap's dE/d ln V was on average 1.0 eV from the measured one and its dE/dP 7 meV per GPa, though a soft crystal's error per GPa can be many times that."}, "notes": ["The slopes leave out spin–orbit coupling, which can change them."], "caution": "The crystal's structure or ground state is in some doubt; see the notes after the results.", "structure": {"cell": {"a": 5.981, "b": 4.016, "c": 8.498, "beta": 98.33}, "sites": [["Ge", "2e", 0.226, 0.25, 0.4589], ["Ge", "2e", 0.2253, 0.25, 0.9159], ["Te", "2e", 0.7213, 0.25, 0.8564], ["S", "2e", 0.8316, 0.25, 0.3676]], "relaxed_in": "r²SCAN", "starting_structure": "a calculated one from the Alexandria database"}, "values": {"gap_slope_with_pressure_meV_per_GPa": -175, "gap_slope_with_log_volume_eV": 3.22, "least_direct_gap_slope_with_log_volume_eV": 2.74, "hydrostatic_bulk_modulus_GPa": 18.3}, "ground_state": {"method": "r²SCAN", "program": "dft", "energy_above_hull_meV_per_atom": 106, "band_gap_eV": 0.59, "band_gap_with_spin_orbit_eV": 0.58, "magnetic_order": "none"}, "notes_on_the_results": {"notes": ["With 2% less and more volume (steps of 0.02 in ln V), and the shape and atoms relaxed, the pressure changes by +0.40 and −0.33 GPa, which is a bulk modulus of 18.3 GPa. Each 1% of volume changes a by 0.27%, b by −0.01% and c by 0.71%, and the angles too.", "The r²SCAN gap changes by −62 meV when squeezed and by +66 meV when stretched, so dE/d ln V is 3.22 eV and dE/dP is −175.4 meV per GPa.", "The least direct gap changes by −54 meV when squeezed and by +55 meV when stretched, so its dE/d ln V is 2.74 eV and its dE/dP is −149.3 meV per GPa.", "The remaining notes are on the crystal's structure and ground state.", "Without spin–orbit coupling, a narrow gap in r²SCAN of a compound of Sb, Te, Hg or Tl can be too wide as well as too narrow."]}, "run_times": {"this_property": ["r²SCAN relaxation in a fixed cell, 9 runs (8 atoms, 200 k-points): from 8 s (1 step) to 25 s (6 steps) on 16 vCPUs, summing to 2.2 min.", "r²SCAN single point with band energies, 3 runs (8 atoms, bands at 92 k-points): from 21 s (100 k-points) to 23 s (120 k-points) on 4 vCPUs (AMD EPYC), summing to 66 s.", "Together these used 40 vCPU-minutes."]}}